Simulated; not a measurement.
{"formula": "HgBeSe2", "space_group": "Pna2_1", "property": "Bader charges", "method": {"name": "r²SCAN, with Bader's analysis of the density", "program": "our DFT code", "known_error": "In our tests on over 100 crystals, our DFT code's and VASP's mean charges of an element differed by 0.01 e in the median, and by about 0.3 e at most, in perchlorates, where our DFT code's match a calculation with all the electrons."}, "notes": ["A Bader charge is not an oxidation state: in a salt it's usually smaller, and in an alloy it also counts how the atoms share the space.", "Our own script averages the atoms' charges, and gives any maximum of the density on a bond between two like atoms of a non-metal or metalloid to those atoms.", "The values leave out spin–orbit coupling.", "The remaining notes are on the crystal's structure and ground state.", "The gap in r²SCAN is typically 20 to 30% too narrow, by our tests.", "With spin–orbit coupling a gap in r²SCAN is usually too narrow, so it needn't be nearer the real one than the gap without."], "structure": {"cell": {"a": 6.797, "b": 8.027, "c": 6.567}, "sites": [["Hg", "4a", 0.0879, 0.1249, 0], ["Be", "4a", 0.0712, 0.6256, 0.0068], ["Se", "4a", 0.0536, 0.5962, 0.6653], ["Se", "4a", 0.1103, 0.1527, 0.5978]], "relaxed_in": "r²SCAN", "starting_structure": "a calculated one from the Alexandria database"}, "values": {"mean_charges_e": {"Hg": 0.45, "Be": 1.64, "Se": -1.04}, "mean_basin_volumes_Å3": {"Hg": 25.2, "Be": 2.4, "Se": 31.0}}, "ground_state": {"method": "r²SCAN", "program": "our DFT code", "energy_above_hull_meV_per_atom": 30, "magnetic_order": "none"}, "run_times": {"this_property": ["Our DFT code, r²SCAN single point with Bader charges (16 atoms, 120 k-points): 74 s on 4 vCPUs (AMD EPYC)."]}}